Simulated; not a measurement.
{"formula": "CaPd2F8", "space_group": "C2/m", "property": "a calculation that gave no result", "of": {"calculation": "magnetocrystalline anisotropy", "settings": {"functional": "r2SCAN", "self-consistent": false}}, "method": {"name": "magnetocrystalline anisotropy, for the crystal as relaxed in r²SCAN", "program": "dft"}, "notes": ["The remaining notes are on the crystal's structure and ground state.", "r²SCAN can choose the wrong magnetic order, or give one to a crystal that really has none."], "caution": "The crystal's structure or ground state is in some doubt; see the notes after the results.", "structure": {"cell": {"a": 9.705, "b": 7.202, "c": 4.492, "beta": 93.79}, "sites": [["Ca", "2a", 0, 0, 0], ["Pd", "4i", 0.3821, 0, 0.7421], ["F", "4i", 0.1842, 0, 0.7299], ["F", "4i", 0.4102, 0, 0.2445], ["F", "8j", 0.1148, 0.2323, 0.2528]], "relaxed_in": "r²SCAN", "starting_structure": "a calculated one from the Alexandria database"}, "ground_state": {"method": "r²SCAN", "program": "dft", "energy_above_hull_meV_per_atom": 69, "magnetic_order": "antiferromagnetic"}, "notes_on_the_results": {"notes": ["The anisotropy is not settled, since second variation couldn't be solved, and self-consistent runs alone aren't made for an order of so low a symmetry. The finest k-mesh has 45 points, with a smearing of 0.05 eV.", "The remaining notes are on the crystal's structure and ground state.", "Without a U, the gap in r²SCAN of a compound with moments on an open d shell can be several times too narrow."]}, "run_times": {"this_calculation": ["r²SCAN single point with force-theorem magnetic anisotropy, stopped by an error (22 atoms, 45 k-points, spin-polarised): 34 s on 16 vCPUs (AMD EPYC).", "r²SCAN single point (22 atoms, 45 k-points, spin-polarised): 16 s on 16 vCPUs (AMD EPYC).", "pymatgen, Ewald sums of magnetic dipoles: 1 s on 4 vCPUs (AMD EPYC).", "Together these used 13 vCPU-minutes."]}}